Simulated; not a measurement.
{"formula": "K4Tl3AuO8", "space_group": "C2/m", "property": "relaxed structure and formation energy", "method": {"name": "r²SCAN", "program": "our DFT code", "known_error": "On oxides and halides in our tests, it missed measured formation enthalpies by 0.07 eV per atom and volumes by 1% on average. Its competing phases and elements may have used any of our builds. Put on one zero, their energies agreed within 0.13 meV per atom in nine of ten, but about one magnetic run in fifty ended in another state."}, "notes": ["A learned potential took the relaxation's first steps, and DFT finished it. No distortion of lower symmetry was looked for, except any that an order of spins or orbitals brings, so the crystal may be unstable against one.", "The values with spin–orbit coupling rest on a further run, with no atom moved. All the others leave it out. In our tests on six compounds, our DFT code and VASP differed by 0.01 eV per atom on average in the coupling's effect on the formation energy.", "The hull is built from a list of measured and predicted phases of these elements, in the same method. Most of those were relaxed by a learned potential and then loosely by DFT, which in a few left the potential's cell as it was.", "In our tests the cohesive energies of 22 transition metals missed by 0.4 eV per atom on average, and a compound carries its elements' errors in proportion.", "Without spin–orbit coupling, which lowers free atoms of Tl, Pb, Bi and Po, the cohesive energy is too high.", "A label such as K1 counts that element's sites, in the structure's order.", "The formation energy is relative to bcc K, hcp Tl, fcc Au and O₂ molecules.", "Our list of phases has no other structure of this formula, so none was compared.", "In our tests on compounds of Rh, Ir, Pd, Pt or Au with oxygen or a halogen, the gap in r²SCAN was typically 30 to 50% narrower than HSE06's, which may itself be too wide."], "caution": "Some of these results are doubtful; see the notes after them.", "structure": {"cell": {"a": 12.734, "b": 6.6, "c": 7.139, "beta": 121.86}, "sites": [["K", "2a", 0, 0, 0], ["K", "2b", 0, 0.5, 0], ["K", "4e", 0.25, 0.25, 0], ["Tl", "2c", 0, 0, 0.5], ["Tl", "4f", 0.25, 0.25, 0.5], ["Au", "2d", 0, 0.5, 0.5], ["O", "4i", 0.2286, 0, 0.2804], ["O", "4i", 0.2293, 0, 0.6983], ["O", "8j", 0.0134, 0.2751, 0.3193]], "relaxed_in": "r²SCAN", "before_relaxation": {"source": "a calculated one from the Alexandria database", "space_group": "C2/m", "cell": {"a": 13.055, "b": 6.687, "c": 7.235, "beta": 121.9}, "sites": [["K", "2a", 0, 0, 0], ["K", "2b", 0, 0.5, 0], ["K", "4e", 0.25, 0.25, 0], ["Tl", "2c", 0, 0, 0.5], ["Tl", "4f", 0.25, 0.25, 0.5], ["Au", "2d", 0, 0.5, 0.5], ["O", "4i", 0.227, 0, 0.278], ["O", "4i", 0.2321, 0, 0.7], ["O", "8j", 0.0127, 0.2745, 0.3186]]}}, "values": {"formation_energy_eV_per_atom": -1.074, "energy_above_hull_meV_per_atom": 41, "cohesive_energy_eV_per_atom": 3.31, "band_gap_eV": 1.37, "density_g_per_cm3": 7.13, "volume_Å3_per_atom": 15.92, "magnetic_order": "none", "formation_energy_with_spin_orbit_eV_per_atom": -1.063, "band_gap_with_spin_orbit_eV": 1.34, "dimensions_of_bonding": 3, "is_polar": false, "nearest_neighbours_Å": {"Au–O": 2.03, "Tl–O": 2.19, "K–O": 2.52}, "neighbours": {"K1": "6 O (2 at 2.52 and 4 at 2.85 Å, the nearest two 180° apart) [KO₆ octahedron, uneven bonds, angles 79 to 101°]", "K2 and K3": "6 O at 2.61 to 2.95 Å", "Tl1": "6 O (4 at 2.29 and 2 at 2.48 Å) [TlO₆ octahedron, angles 75 to 105°]", "Tl2": "6 O (2 at 2.19, 2 at 2.28 and 2 at 2.58 Å)", "Au": "4 O at 2.03 Å [AuO₄ square, angles 86 to 94°]", "O1": "2 Tl at 2.19 Å (98° apart) and 3 K (1 at 2.52 and 2 at 2.72 Å)", "O2": "3 Tl (2 at 2.28 and 1 at 2.48 Å) and 3 K (2 at 2.61 and 1 at 2.95 Å)", "O3": "1 Au at 2.03 Å, 2 Tl at 2.29 and 2.58 Å and 3 K (1 at 2.65, 1 at 2.85 and 1 at 2.90 Å)"}, "shortest_distances_of_other_pairs_Å": {"K–K": 3.3, "Tl–Tl": 3.3, "Tl–Au": 3.3, "K–Tl": 3.57, "K–Au": 3.57}, "lowest_mixture_of_other_formulas": [{"formula": "KTlO2", "space_group": "R-3m", "share_of_atoms": 0.75, "formation_energy_eV_per_atom": -1.182, "structure_is_from": "the Materials Project"}, {"formula": "KAuO2", "space_group": "Cmce", "share_of_atoms": 0.25, "formation_energy_eV_per_atom": -0.917, "structure_is_from": "our own calculations"}], "energy_above_that_mixture_meV_per_atom": 41}, "notes_on_the_results": {"notes": ["Through its 6 O, Tl1 shares edges with 4 Tl and 2 Au. Through its 6 O, Tl2 shares edges with 4 Tl, and corners with 2 Au. Through its 4 O, Au shares edges with 2 Tl, and corners with 4 Tl. That count leaves out K.", "No moments survive from a start with parallel spins.", "Whether the band gap is direct is left open, since the calculated cell is nearly 4 copies of a smaller one, whose bands it folds together."]}, "run_times": {"relaxation_and_ground_state": ["The learned potential PET-MAD, first guess at the structure, which DFT may not use (16 atoms): 22 s on 4 vCPUs (Intel Xeon).", "Our DFT code, r²SCAN single point, 2 runs (16 atoms): 10 s (3×3×3 k-mesh) and 34 s (48 k-points, spin-polarised) on 4 vCPUs (Intel Xeon).", "Our DFT code, r²SCAN single point (16 atoms, 144 k-points): 10 s on 16 vCPUs (Intel Xeon).", "Our DFT code, r²SCAN relaxation (16 atoms, 48 k-points, 5 steps): 8 s on 16 vCPUs (Intel Xeon).", "Our DFT code, r²SCAN single point with band energies, 2 runs (16 atoms, 48 k-points): 10 s (bands at 40 k-points) and 34 s (bands at 91 k-points) on 16 vCPUs (Intel Xeon).", "Our DFT code, r²SCAN single point with band energies (16 atoms, 48 k-points, bands at 20 k-points): 18 s on 4 vCPUs (Intel Xeon).", "Our DFT code, r²SCAN+SOC single point with band energies (16 atoms, 3×3×3 k-mesh, bands at 10 k-points): 5 s on 16 vCPUs (AMD EPYC).", "Together these used 23 vCPU-minutes."]}}